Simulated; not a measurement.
{"formula": "TbMnO3", "space_group": "Pnma", "property": "the electronic and static permittivities, Born charges and optical vibrations at Γ", "method": {"name": "the dielectric response, starting from the crystal as relaxed in B3LYP", "program": "our DFT code", "run_in": "B3LYP", "as_run": ["Our DFT code calculated the response to a field and the vibrations at Γ by perturbation theory in B3LYP, for the relaxed crystal, in its magnetic order. The force constants come from a coarser k-mesh than usual, on which soft polar vibrations come out too soft."], "by_quantity": ["birefringence: B3LYP, of the electrons alone, at long wavelengths; in size", "refractive index: B3LYP, of the electrons alone, at long wavelengths"], "in_general": "Perturbation theory gives the electronic permittivity and, except in most magnets, the Born charges. Where it can't take the ground state's functional, another stands in. Harmonic vibrations give the ions' part. Against measurements, r²SCAN's electronic permittivity was typically 5% off (HSE06's 2%), at worst 31% high or 66% low, and the top frequency 3%. Across 120 crystals, r²SCAN's static permittivity was typically 4% off below 20, and 21% above. Our DFT code gives the electrons' response and force constants. A repeat uses VASP. Our own scripts take slopes where runs give only forces or Berry phases, impose symmetry and sum rules, find the modes, and apply Gonze and Lee's formulas.", "caveats": ["Our PAW files hold the 4f electrons of Tb in the core, as those of a trivalent ion, so its 4f moments and levels are left out unless a method treats that shell by name."]}, "notes": ["Our DFT code calculated the response to a field and the vibrations at Γ by perturbation theory in B3LYP, for the relaxed crystal, in its magnetic order. The force constants come from a coarser k-mesh than usual, on which soft polar vibrations come out too soft."], "values": {"electronic_permittivity": 4.87, "static_permittivity": 19.2, "refractive_index": 2.207, "birefringence": 0.094, "lowest_optical_vibration_at_Γ_in_cm⁻¹": 70, "highest_vibration_at_Γ_without_the_longitudinal_shift_in_cm⁻¹": 658, "highest_vibration_at_Γ_with_the_longitudinal_shift_in_cm⁻¹": 704}, "structure": {"cell": {"a": 5.967, "b": 7.378, "c": 5.342}, "sites": [["Tb", "4c", 0.086, 0.25, 0.4848], ["Mn", "4a", 0, 0, 0], ["O", "4c", 0.4626, 0.25, 0.611], ["O", "8d", 0.1663, 0.5527, 0.705]], "relaxed_in": "B3LYP", "starting_structure": "a measured one from the Crystallography Open Database"}, "notes_on_the_results": {"notes": ["Electronic permittivity ε∞, with the ions held: 4.70 along a, 4.81 along b and 5.11 along c, with a mean of 4.87. Well below the gap and above the vibrations, the mean gives a refractive index of 2.207, and the birefringence is 0.094.", "Born charges in e, as means over directions: Tb +3.83, Mn +3.48 (principal values +2.84, +3.69 and +3.91), O1 −2.39 (principal values −3.36, −2.11 and −1.72), O2 −2.46 (principal values −3.14, −2.23 and −2.01).", "Static permittivity, with the ions free and the cell held: 17.5 along a, 18.1 along b and 22.1 along c, with a mean of 19.2. Of the 14.4 that the ions add to the mean, 2.82 comes from the vibration at 198 cm⁻¹ (kinetic energy 44% Mn, 29% O and 27% Tb), 2.77 from that at 232 cm⁻¹ (54% O, 33% Mn and 13% Tb) and 1.94 from that at 151 cm⁻¹ (36% Mn, 34% Tb and 30% O). The lowest vibration that adds 0.1 or more is at 106 cm⁻¹ (65% Tb and 30% Mn), and adds 0.50. The polar vibrations' mean frequency, weighted by what each adds and taken over inverse squares, is 211 cm⁻¹.", "Optical vibrations at Γ, without the longitudinal shift, run from 70 to 658 cm⁻¹, and number 57. The lowest one's kinetic energy is 76% Tb and 21% Mn, and the highest one's 100% O. With the field that a long polar wave brings, the highest frequency in any direction is 704 cm⁻¹, and that vibration's kinetic energy is 79% O and 20% Mn."]}, "run_times": {"this_calculation": ["Our DFT code, B3LYP DFPT Γ-point phonons with their ground state (20 atoms, 3×3×3 k-mesh, spin-polarised): 2.4 h on 32 vCPUs (Intel Xeon).", "Our DFT code, B3LYP single point (20 atoms, 36 k-points, spin-polarised): 4.3 min on 16 vCPUs (Intel Xeon).", "Our DFT code, B3LYP DFPT permittivity and Born charges with their ground state (20 atoms, 36 k-points, spin-polarised): 13 min on 32 vCPUs (AMD EPYC).", "Together these used 86 vCPU-hours."]}}